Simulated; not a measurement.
{"formula": "CaTiF5", "space_group": "C2/c", "property": "vacancy", "of": {"defect": "F vacancy", "site": ["F", "8f", 0.2295, 0.021, 0.6191], "charge": 0}, "method": {"name": "r²SCAN+U (U = 1.4 eV on Ti) supercell, relaxed in a fixed cell", "program": "dft", "known_error": ""}, "notes": ["It is in a ferromagnetic supercell of 70 atoms that repeats every 10.1 Å.", "With a U, the energy of elemental F has a shift that is fitted to measured formation enthalpies.", "In the compound the chemical potential of F is at most its element's, and wherever it is lower, the vacancy costs less by as much.", "Only the neutral defect was calculated, though in a crystal with a gap a charged one may cost less.", "An element's sites are numbered in the order in which the structure lists them.", "The remaining notes are on the crystal's structure and ground state.", "In our tests on five chlorides and bromides, the gap in r²SCAN with a U was up to 1.5 eV too narrow. We have tested no fluoride, whose gap may be several eV too narrow.", "r²SCAN+U can choose the wrong magnetic order, or give one to a crystal that really has none.", "A U can give moments to a compound with one d electron that really has none, as it does the metal SrVO₃, and VO₂, whose ions really pair."], "caution": "Some of these results are doubtful; see the notes after them.", "values": {"formation_energy_with_its_atom_put_in_its_element_eV": 6.29, "element_as": "F₂'s fitted energy", "change_of_net_moment_muB": 1.0}, "structure": {"cell": {"a": 9.088, "b": 6.613, "c": 7.679, "beta": 114.88}, "sites": [["Ca", "4e", 0, 0.4579, 0.25], ["Ti", "4a", 0, 0, 0], ["F", "4e", 0, 0.0966, 0.25], ["F", "8f", 0.0115, 0.3013, 0.9688], ["F", "8f", 0.2295, 0.021, 0.6191]], "relaxed_in": "r²SCAN+U (U = 1.4 eV on Ti)", "starting_structure": "a measured one from the Crystallography Open Database"}, "ground_state": {"method": "r²SCAN+U", "program": "dft", "energy_above_hull_meV_per_atom": 0, "magnetic_order": "ferromagnetic", "kind_of_order_is_decided_in_this_method": false}, "notes_on_the_results": {"notes": ["Those differ slightly, which adds to the error of any difference between the runs, and can by itself fail a check.", "Of the sites that DFT relaxed, the cheapest is F3.", "Relaxing moves the nearest atoms: 1 Ti by 0.23 Å outwards; 1 Ca by 0.12 Å outwards. The distances that shorten by 0.4 Å or more, to under 3.6 Å, are 1 Ca–F from 3.97 to 3.50 Å, 1 F–F from 3.43 to 3.00 Å, 1 F–F from 3.64 to 3.13 Å and 1 F–F from 3.85 to 3.36 Å. One further F atom moves by 0.7 Å.", "The crystal's gap in r²SCAN+U is 2.07 eV, and the vacancy leaves 2.0 electrons in it, about 1.3 eV above the valence band. Further filled levels lie up to about 0.1 eV above the valence band.", "Taken as a simple anion's, the vacancy frees one electron. A U can hold it on single atoms, so relaxations were started with it on chosen atoms, and with none chosen. In the lowest, it goes mainly to 1 Ti at 1.9 Å from the empty site. The moment within that atom's sphere is 1.2 μB, against 0.7 in the crystal. Every start ended in that state. Other placements may be lower.", "A learned potential (PET-OMat) gave DFT its first guesses, and found no other low minimum by pushing the atoms around this vacancy. Also relaxed: F1, 0.01 eV higher (its largest move is F's 0.26 Å); F2, 0.16 eV higher (its largest move is F's 0.30 Å and its highest filled level lies about 1.1 eV above the valence band).", "The remaining notes are on the crystal's structure and ground state.", "The magnetic order is undecided, since the lowest states are too close to rank with confidence."]}, "run_times": {"this_property": ["The learned potential PET-OMat, relaxations of a supercell with a vacancy (69 atoms, 3 defect positions): 60 s on 16 vCPUs (Intel Xeon).", "r²SCAN+U relaxation in a fixed cell, 8 runs (8 k-points, spin-polarised): from 51 s (70 atoms, 6 steps) to 8.0 min (69 atoms, 14 steps) on 16 vCPUs, summing to 24 min.", "r²SCAN+U single point, 2 runs (14 atoms, spin-polarised): 24 s (40 k-points) and 41 s (90 k-points) on 4 vCPUs (Intel Xeon).", "r²SCAN+U single point, 3 runs (69 atoms, 18 k-points, spin-polarised): 94 s to 2.4 min each on 16 vCPUs (Intel Xeon), summing to 5.8 min.", "r²SCAN+U relaxation in a fixed cell, 2 runs (69 atoms, 8 k-points, spin-polarised): 19 min (10 steps) and 35 min (12 steps) on 16 vCPUs.", "Together these used 23 vCPU-hours.", "Its runs, timed or not, include those on the perfect crystal, but not any shared ones behind its element's energy."]}}